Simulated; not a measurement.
{"material": "amorphous Si₇₄Sr₂₆ oxide", "family": "silicate glasses and oxynitrides", "design": {"base": "Si", "second": "Sr", "second_percent": 26, "third": null, "third_percent": 0, "fourth": null, "fourth_percent": 0, "nitrogen": 0}, "nominal_atomic_percent": {"O": 63.5, "Si": 27.01, "Sr": 9.49}, "method": "One cell of this glass, which learned potentials quenched from the melt and DFT then relaxed. One cell's values scatter about the glass's. Springs kept the hot anions from pairing. So fast a quench leaves more disorder than a real glass has, and the composition may really crystallise or unmix. VASP then calculated the cells in r²SCAN+rVV10 at one k-point, without spin. A cell counts as relaxed if no force is over 0.15 eV/Å. A learned potential proposes how the ions follow a strain or a field, and directions in which it slides are pinned. That can leave one cell's modulus a fifth too high. The moduli are Voigt's averages, an upper bound. Neighbours are counted within 1.32 times the cation's usual distance to its three nearest anions, and their means are over the cations. The mean bond length averages each kind of bond's median. The formation energy is from the elements' crystals and molecules, whose runs had their own cutoff and k-meshes, with no correction. The electrons' responses are plain r²SCAN's. The spectrum is of independent electrons on a finer mesh, with the empty bands raised by HSE06's shift. Tauc's line is fitted where α is 30,000 to 200,000 per cm, and no gap is given where it ends well below the cells' lowest transitions. The index is at 633 nm, from ε∞ in a finite field, with that spectrum's dispersion.", "check_against_measurements": {"summary": "Against measurements on dense films and bulk glasses of oxides and oxynitrides, this method's mean error, and its root-mean-square error in a change, were: density 1% low and 5% (45 cases); Young's modulus 18% low and 21% (29 cases); index 1% high and 3% (34 cases); dielectric constant κ 3% low and 37% (76 cases); Tauc gap 13% low and 23% (31 cases, and 1 with no value). Over amorphous materials of all sorts, they were 1% high and 2% for 50 bond lengths, and 1% high and 13% for 53 coordination numbers. No formation energy or thermal conductivity was compared.", "properties": {"density": {"bar": "met", "least_change_taken_as_resolved": "12%"}, "Young's modulus": {"bar": "missed, with an error in a change of 21% (23% among films), against a bar of 11% and 64% for predicting no change", "least_change_taken_as_resolved": "26%"}, "refractive index": {"bar": "missed, with an error in a change of 4.1% among films, against a bar of 3.5% and 19% for predicting no change", "least_change_taken_as_resolved": "7%"}, "dielectric constant κ": {"bar": "missed, with an error in a change of 37% (45% among films), against a bar of 15% and 90% for predicting no change", "least_change_taken_as_resolved": "57%"}, "Tauc gap": {"bar": "missed, with an error in a change of 23%, against a bar of 9% and 39% for predicting no change", "least_change_taken_as_resolved": "26%"}, "mean bond length": {"bar": "missed, with an error in a change of 2.7% among films, against a bar of 2% and 22% for predicting no change", "least_change_taken_as_resolved": "4%"}, "mean coordination number": {"bar": "missed, with an error in a change of 13% (15% among films), against a bar of 10% and 69% for predicting no change", "least_change_taken_as_resolved": "17%"}}}, "atoms_in_the_cell": {"O": 64, "Si": 27, "Sr": 10}, "density_g_per_cm3": 3.037, "youngs_modulus_gpa": 52.091, "mean_coordination": 4.73, "mean_bond_length_angstrom": 2.007, "formation_energy_ev_per_atom": -3.062, "static_dielectric_constant": 6.944, "refractive_index": 1.575, "tauc_gap_ev": 6.454, "bulk_modulus_gpa": 38.388, "shear_modulus_gpa": 20.447, "electronic_dielectric_constant": 2.446, "hse06_gap_between_levels_at_gamma_ev": 5.442, "failures": [], "structure_from_the_learned_potential": {"cubic_cell_side_angstrom": 11.352, "positions_angstrom": {"O": [[0.48, 9.408, 9.789], [8.448, 9.82, 7.473], [7.785, 0.621, 6.147], [9.405, 1.926, 4.451], [6.759, 9.456, 9.919], [7.693, 0.044, 3.641], [7.777, 9.127, 1.022], [3.103, 5.034, 8.322], [6.805, 8.483, 3.335], [2.124, 1.25, 8.302], [0.762, 9.618, 4.335], [7.759, 3.913, 2.848], [0.913, 5.69, 0.82], [0.43, 0.955, 3.863], [6.399, 0.044, 8.219], [0.93, 4.938, 9.586], [1.623, 7.231, 8.614], [8.189, 7.341, 10.409], [2.764, 2.37, 5.832], [2.101, 3.356, 11.323], [10.418, 7.22, 8.976], [9.388, 9.682, 10.503], [5.229, 4.267, 3.369], [6.242, 8.743, 6.586], [4.985, 1.484, 4.258], [8.425, 8.116, 5.375], [0.809, 5.42, 6.84], [6.889, 6.146, 4.201], [7.639, 3.112, 7.804], [8.981, 0.758, 8.568], [4.834, 4.166, 0.647], [1.843, 7.194, 4.565], [10.256, 3.059, 8.856], [0.048, 9.003, 7.281], [3.189, 9.201, 3.204], [10.0, 10.886, 5.18], [4.809, 11.28, 10.322], [8.499, 2.91, 10.469], [5.661, 10.518, 2.075], [8.702, 5.152, 9.105], [10.186, 1.49, 1.946], [2.959, 3.318, 2.462], [3.868, 8.717, 5.905], [9.255, 6.959, 3.283], [0.947, 7.951, 2.376], [3.806, 0.314, 6.329], [3.841, 1.451, 0.788], [5.25, 2.423, 6.82], [10.809, 1.202, 10.782], [1.361, 1.279, 1.35], [1.06, 0.188, 6.189], [4.552, 9.498, 8.475], [10.991, 7.858, 0.306], [10.842, 3.726, 0.047], [6.894, 3.906, 5.412], [3.514, 5.874, 2.209], [11.296, 10.496, 0.837], [5.674, 4.725, 7.781], [5.331, 8.136, 1.085], [2.376, 7.894, 0.137], [11.199, 3.591, 3.383], [8.1, 7.22, 7.746], [3.995, 5.395, 5.808], [4.661, 7.04, 7.919]], "Si": [[1.548, 5.627, 8.229], [6.388, 3.575, 6.884], [10.85, 9.356, 11.106], [2.608, 2.33, 1.214], [7.91, 7.42, 3.959], [7.806, 8.506, 6.827], [10.663, 2.1, 3.448], [4.191, 4.441, 2.084], [8.673, 3.559, 8.92], [4.33, 1.757, 5.649], [4.704, 8.508, 7.206], [7.978, 8.917, 10.802], [5.613, 10.438, 9.271], [8.67, 0.494, 4.784], [0.337, 8.217, 8.614], [7.93, 0.042, 7.663], [11.243, 0.762, 0.965], [1.111, 7.349, 0.902], [10.119, 2.618, 10.43], [1.816, 8.516, 3.643], [6.361, 9.096, 1.834], [6.756, 4.521, 3.906], [4.324, 5.556, 7.338], [0.93, 4.469, 11.101], [8.887, 6.742, 9.069], [0.233, 11.043, 4.854], [2.358, 1.001, 6.761]], "Sr": [[4.413, 7.089, 4.075], [4.306, 6.507, 11.133], [4.038, 2.129, 9.748], [1.921, 4.588, 4.7], [11.156, 0.02, 8.343], [9.707, 5.012, 2.019], [3.557, 10.137, 0.865], [5.287, 10.374, 4.567], [10.987, 7.428, 5.524], [6.313, 1.565, 2.217]]}}, "structure_relaxed_by_dft": {"cubic_cell_side_angstrom": 11.328, "positions_angstrom": {"O": [[0.501, 9.329, 9.737], [8.411, 9.859, 7.418], [7.829, 0.769, 6.201], [9.42, 1.962, 4.42], [6.784, 9.496, 9.881], [7.629, 0.089, 3.707], [7.775, 9.21, 1.033], [3.104, 4.966, 8.25], [6.78, 8.464, 3.321], [2.071, 1.233, 8.329], [0.724, 9.574, 4.327], [7.784, 3.929, 2.831], [0.953, 5.652, 0.796], [0.455, 0.944, 3.853], [6.331, 0.06, 8.162], [0.947, 4.86, 9.536], [1.62, 7.154, 8.56], [8.16, 7.353, 10.432], [2.705, 2.367, 5.853], [2.132, 3.32, 11.286], [10.398, 7.137, 8.995], [9.41, 9.661, 10.477], [5.247, 4.267, 3.321], [6.207, 8.726, 6.577], [4.909, 1.506, 4.25], [8.397, 8.091, 5.375], [0.78, 5.338, 6.799], [6.875, 6.134, 4.221], [7.6, 3.087, 7.818], [8.909, 0.74, 8.68], [4.819, 4.204, 0.607], [1.847, 7.162, 4.587], [10.22, 3.055, 8.817], [11.309, 8.904, 7.244], [3.165, 9.188, 3.204], [9.964, 10.902, 5.19], [4.785, 11.271, 10.314], [8.502, 2.895, 10.481], [5.625, 10.521, 2.104], [8.622, 5.145, 9.124], [10.195, 1.438, 1.918], [2.957, 3.358, 2.454], [3.827, 8.742, 5.894], [9.236, 6.942, 3.272], [0.947, 7.877, 2.395], [3.775, 0.323, 6.354], [3.901, 1.473, 0.837], [5.207, 2.436, 6.814], [10.839, 1.175, 10.729], [1.406, 1.262, 1.343], [1.045, 0.156, 6.192], [4.536, 9.455, 8.492], [10.979, 7.806, 0.317], [10.848, 3.685, 0.04], [6.898, 3.865, 5.387], [3.531, 5.917, 2.185], [0.027, 10.441, 0.811], [5.691, 4.746, 7.727], [5.352, 8.165, 1.032], [2.378, 7.898, 0.138], [11.219, 3.575, 3.296], [8.078, 7.253, 7.771], [4.001, 5.358, 5.748], [4.61, 7.019, 7.87]], "Si": [[1.544, 5.548, 8.176], [6.378, 3.556, 6.863], [10.87, 9.299, 11.07], [2.64, 2.333, 1.227], [7.89, 7.409, 3.953], [7.779, 8.516, 6.82], [10.672, 2.086, 3.403], [4.194, 4.474, 2.057], [8.634, 3.55, 8.93], [4.274, 1.769, 5.654], [4.665, 8.501, 7.192], [7.976, 8.946, 10.791], [5.587, 10.433, 9.254], [8.649, 0.561, 4.809], [0.326, 8.131, 8.576], [7.889, 0.097, 7.683], [11.272, 0.731, 0.936], [1.133, 7.311, 0.911], [10.12, 2.582, 10.39], [1.802, 8.482, 3.656], [6.352, 9.118, 1.832], [6.764, 4.513, 3.891], [4.319, 5.529, 7.284], [0.956, 4.427, 11.061], [8.843, 6.73, 9.089], [0.221, 11.01, 4.848], [2.316, 0.991, 6.787]], "Sr": [[4.41, 7.084, 4.074], [4.316, 6.536, 11.077], [4.008, 2.13, 9.725], [1.898, 4.553, 4.668], [11.057, 11.259, 8.298], [9.711, 5.019, 1.964], [3.53, 10.138, 0.882], [5.238, 10.387, 4.565], [10.937, 7.335, 5.477], [6.27, 1.581, 2.212]]}}, "run_times": ["melt and quench on the learned potential PET-MAD-S 1.6 (with VASP's single points, to correct its pressure), 6 runs (99 to 101 atoms): 3,252 to 3,544 s each on 4 vCPUs (Intel Xeon).", "r²SCAN+rVV10 relaxation in VASP, 6 runs (99 to 101 atoms): 324 to 1,350 s each on 16 vCPUs (AMD EPYC).", "r²SCAN response to a field in VASP, 4 runs (99 to 101 atoms): 1,413 to 1,972 s each on 16 vCPUs (AMD EPYC).", "r²SCAN response to a field in VASP (again, by damped steps, as the Born charges had missed their sum rule), 3 runs (99 to 101 atoms): 1,005 to 2,810 s each on 16 vCPUs (AMD EPYC, Intel Xeon).", "r²SCAN+rVV10 force constants in VASP, 4 runs (99 to 101 atoms): 400 to 746 s each on 16 vCPUs (AMD EPYC, Intel Xeon).", "r²SCAN+rVV10 elastic constants in VASP, 6 runs (99 to 101 atoms): 628 to 1,229 s each on 16 vCPUs (AMD EPYC, Intel Xeon).", "HSE06 levels in VASP, 4 runs (99 to 101 atoms): 130 to 223 s each on 16 vCPUs (AMD EPYC).", "r²SCAN optical spectrum in VASP, 4 runs (99 to 101 atoms): 413 to 569 s each on 16 vCPUs (AMD EPYC, Intel Xeon)."]}